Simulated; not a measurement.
{"property": "binding energies and charge levels of a defect pair", "host": "wurtzite GaN", "formula": "GaN", "space_group": "P6_3mc", "defect": "Sc on a site of Ga next to an interstitial H", "symbol": "Sc_Ga–H_i", "method": "The defects' values and the gaps are calculated by DFT, and not measured. The main ones are the hybrid HSE06's, with r²SCAN's beside them where those were obtained. The program is the DFT code, a plane-wave PAW code, at 420 eV, with one mean-value k-point in each supercell. In every functional the cell is held at r²SCAN's lattice, and the host's sites and the distances between them are r²SCAN's. At each charge r²SCAN relaxed many starts in the small cell (sites, bonds made or broken, spins and random moves), and the best of those in the main cell. HSE06 then relaxed the best few at the charges that might be stable, with further starts where a carrier might settle on one atom. Charged cells have Kumagai and Oba's correction (Phys. Rev. B 89, 195205), by our own code, with the static permittivity. Band edges are the perfect crystal's in the same functional, a hybrid's from a coarse mesh plus r²SCAN's change to a fine one, and they aren't shifted to the measured gap. As a check of the size, r²SCAN's lowest structures were relaxed again in the large cell. There is no spin–orbit coupling, dispersion term or vibrational energy. Each run's spin is collinear and fixed. Open shells with no net spin were tried only on dangling bonds in a covalent crystal, or where some moments had turned over by themselves. Holes on separate anions were mostly tried only with parallel spins, so their net spin is undecided.", "known_error": "Against 60 measured levels of pairs, most of them in Si and none a deep one in an oxide, this method's HSE06 missed by 0.09 eV on average and by at most 0.42, so close levels or spins may be in the wrong order, and 14 of the 60 came out metastable or at or beyond a band's edge. Against 18 measured binding energies HSE06 missed by 0.21 eV on average and by at most 0.74, nearly always binding too strongly. Other functionals' values weren't checked against measurements. Levels in wide-gap oxides and nitrides are probably less sure, since they move with the share of exact exchange. The large cell moved about 95% of r²SCAN's levels and bindings by 0.09 eV or less, though it tends to move a layered host's further. Searching 61 defects again, with three times the random moves, found a lower state in HSE06 for 5 of them, by 0.2 to 0.5 eV, and at 7 of 183 stable charges.", "definitions": "The two parts are nearest neighbours of their kinds of site, and an interstitial lies beside its partner or on an atom beside it. A binding energy is the separate parts' energy less the pair's, so it's positive where they attract. At a fixed charge the parts share it in the cheapest way that their counted states allow, which may leave a hole (h⁺) or an electron (e⁻) to the crystal. At a given Fermi level each has its own stable charge, and electrons come and go at that level. A neutral defect is the lowest of its neutral state and its charged ones with their carriers given to the crystal, at the band's edge or self-trapped. Each charge has the lowest sites, shape and spin that were found for it, so a level may join states on unlike sites. Levels are thermodynamic. Stable charges, structures and unlabelled values are HSE06's. A level at or just beyond an edge is of a localised state, and may lie inside the real gap, above all where HSE06's is too narrow. Another functional's values are for the same charges, from its own valence band, and may lie outside its own gap. They're left out where no such state was obtained in it, or its lowest isn't counted. A state isn't counted if a carrier has over 30% of its weight spread on the far half of the atoms, so shallow, hydrogen-like levels are missing, and such a donor or acceptor shows as charged across the gap. Nor is one in which the host breaks down at an extreme charge, by joining its anions with more holes than the parts bring or by further atoms leaving their sites, though most that have a milder charge's shape do count, as do most pairs with v_O at +2. Such states weren't searched in full. A state's energy is its cell's less the perfect cell's, with its electrons exchanged at the valence band's top and no reservoir for its atoms. Its nearest atoms are in Å from its middle. An atom's moment is the spin in its share of the cell, which can be a neighbour's dangling bond's. A small v is a vacancy.", "notes_with_values_in_HSE06_unless_they_name_another_method": [], "band_gap_eV": {"HSE06": 3.2, "r2SCAN": 2.35}, "binding_energies": {"at_fixed_charge": [{"reaction": "Sc_Ga(0) + H_i(+1) → Sc_Ga–H_i(+1)", "binding_eV": {"HSE06": 0.47, "r2SCAN": 0.48, "r2SCAN_in_the_large_cell": 0.49}}, {"reaction": "Sc_Ga(0) + H_i(-1) → Sc_Ga–H_i(-1)", "binding_eV": {"HSE06": 0.62, "r2SCAN": 0.6, "r2SCAN_in_the_large_cell": 0.6}}], "by_fermi_level_in_HSE06": [{"fermi_level": "the valence band's top", "reaction": "Sc_Ga(0) + H_i(+1) → Sc_Ga–H_i(+1)", "binding_eV": {"HSE06": 0.47}}, {"fermi_level": "mid-gap", "reaction": "Sc_Ga(0) + H_i(+1) → Sc_Ga–H_i(+1)", "binding_eV": {"HSE06": 0.47}}, {"fermi_level": "the conduction band's bottom", "reaction": "Sc_Ga(0) + H_i(-1) → Sc_Ga–H_i(-1)", "binding_eV": {"HSE06": 0.62}}], "between_neutral_defects_in_HSE06": {"binding_eV": {"HSE06": 0.47}, "with_their_carriers_in_the_crystal": ["Sc_Ga–H_i(+1)", "H_i(+1)"]}}, "stable_charges_in_HSE06": [1, -1], "charge_transition_levels": [{"transition": "(+1/-1)", "above_valence_band_eV": {"HSE06": 2.75, "r2SCAN": 2.16, "r2SCAN_in_the_large_cell": 2.16}, "below_conduction_band_in_HSE06_eV": 0.44}], "levels_of_metastable_charges_between": [{"transition": "(0/-1)", "above_valence_band_eV": {"HSE06": 1.59, "r2SCAN": 1.1}, "below_conduction_band_in_HSE06_eV": 1.61}], "parts_alone": {"Sc_Ga": {"stable_charges_in_HSE06": [0], "charge_transition_levels": []}, "H_i": {"stable_charges_in_HSE06": [1, -1], "charge_transition_levels": [{"transition": "(+1/-1)", "above_valence_band_eV": {"HSE06": 2.83, "r2SCAN": 2.22, "r2SCAN_in_the_large_cell": 2.22}, "below_conduction_band_in_HSE06_eV": 0.37}], "levels_of_metastable_charges_between": [{"transition": "(0/-1)", "above_valence_band_eV": {"HSE06": 2.01, "r2SCAN": 1.48}, "below_conduction_band_in_HSE06_eV": 1.18}]}}, "states": [{"method": "HSE06", "charge": 1, "stable_for_fermi_levels_eV": [0.0, 2.75], "net_spin_μB": 0, "structure": "One Sc lies on a 4-fold site of Ga, with 4 N at 2.04 to 2.15 Å. One H lies between the sites, with 1 N at 1.02 Å. Those two atoms are 3.17 Å apart.", "energy_eV": {"HSE06": 1628.542}, "of_which_Kumagai_Oba_correction_eV": 0.221, "nearest_atoms": ["Sc -1.31 -0.75 0.48", "H 1.31 0.75 -0.48", "N 0.46 0.27 -0.17", "N -1.37 -2.70 -0.09", "N -3.03 0.17 -0.09", "N -1.37 -0.79 2.54", "Ga 1.94 -0.90 0.65", "Ga 0.19 2.13 0.65", "Ga 0.20 0.12 -2.21", "N 3.41 0.12 -0.06", "N 1.81 2.89 -0.06", "Ga 3.41 1.97 0.59", "Ga 3.41 0.12 -2.03", "Ga 1.81 2.90 -2.03"], "next_state_found": {"method": "HSE06", "higher_by_eV": {"HSE06": 0.28}, "net_spin_μB": 0, "structure": "One Sc lies on a 4-fold site of Ga, with 4 N at 2.04 to 2.13 Å. One H lies between the sites, with 1 N at 1.01 Å. Those two atoms are 3.14 Å apart."}}, {"method": "HSE06", "charge": 0, "stable_for_fermi_levels_eV": null, "net_spin_μB": 1, "structure": "One Sc lies on a 4-fold site of Ga, with 1 H at 2.05 Å and 4 N at 2.06 to 2.09 Å. One H lies between the sites, with 1 Sc at 2.05 Å, 5 Ga at 2.10 to 2.51 Å and 6 N at 2.13 to 2.51 Å. Those two atoms are 2.05 Å apart. Its largest moments, in μB, are 0.55 on H.", "energy_eV": {"HSE06": 1632.459}, "of_which_Kumagai_Oba_correction_eV": 0}, {"method": "HSE06", "charge": -1, "stable_for_fermi_levels_eV": [2.75, 3.2], "net_spin_μB": 0, "structure": "One Sc lies on a 4-fold site of Ga, with 1 H at 1.85 Å and 4 N at 2.07 to 2.14 Å. One H lies between the sites, with 1 Sc at 1.85 Å and 2 Ga at 1.86 Å. Those two atoms are 1.85 Å apart.", "energy_eV": {"HSE06": 1634.049}, "of_which_Kumagai_Oba_correction_eV": 0.118, "nearest_atoms": ["Sc -0.74 -0.43 -0.34", "H 0.74 0.43 0.34", "Ga 2.26 -0.44 -0.30", "Ga 0.75 2.18 -0.30", "N -0.91 1.51 -1.07", "N 0.85 -1.54 -1.07", "N -0.88 -0.51 1.75", "N -2.52 -1.45 -0.99", "N 2.38 -0.51 1.68", "N 0.75 2.32 1.68", "N 2.41 1.39 -1.03", "Ga 2.33 1.35 2.27", "Ga 0.75 -1.40 2.28", "Ga -0.83 1.35 2.28"]}], "search": {"charges_tried": [-3, -2, -1, 0, 1, 2, 3], "r2SCAN_relaxations_in_the_small_cell": 370, "r2SCAN_relaxations_in_the_main_cell": 23, "HSE06_relaxations": 7}, "host_crystal": {"lattice": "relaxed in r²SCAN", "primitive_cell_Å": ["3.1830 0.0000 0.0000", "-1.5915 2.7566 0.0000", "0.0000 0.0000 5.1833"], "atoms_Å": ["Ga 0.0000 1.8377 0.0001", "Ga 1.5915 0.9189 2.5917", "N 0.0000 1.8377 1.9530", "N 1.5915 0.9189 4.5447"], "static_permittivity_in_r2SCAN_xx_yy_zz": [9.6, 9.6, 10.6], "supercells": {"small": {"atoms": 72, "nearest_image_Å": 9.9}, "main": {"atoms": 156, "nearest_image_Å": 12.6, "matrix": [[3, -1, 1], [-2, -3, 2], [1, -2, -2]], "k_point": [0.23, 0.27, 0.25]}, "large": {"atoms": 312, "nearest_image_Å": 16.4}}}, "run_times": ["search of many r²SCAN relaxations, four at a time, in the small cell, 10 runs (72 to 73 atoms): 399 to 1,442 s each on 16 vCPUs (AMD EPYC).", "r²SCAN relaxation, in the main cell, 24 runs: 49 to 189 s each on 8 vCPUs (AMD EPYC, Intel Xeon).", "HSE06 band edges, in the primitive cell (4 atoms): 11 s on 32 vCPUs (AMD EPYC).", "r²SCAN band edges, in the primitive cell, 2 runs (4 atoms): 6 to 9 s each on 32 vCPUs (AMD EPYC).", "HSE06 relaxation, in the main cell, 8 runs: 6 to 13 s each on one H100.", "r²SCAN relaxation, in the large cell: 58 s on 32 vCPUs (AMD EPYC).", "r²SCAN relaxation, in the large cell, 2 runs: 5 to 6 s each on one H100."]}